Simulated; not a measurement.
{"material": "amorphous SiO₂/largely crystalline HfO₂ with an oxide layer of 75% Ta and 25% Al", "family": "dipole layers between amorphous silica and largely crystalline hafnia", "design": {"dopant": "Al", "codopant": "Ta", "share": 75}, "added_cations_1e14_per_cm2": {"Al": 1.81, "Ta": 5.44}, "method": "Learned potentials made this structure. NEP89 quenched the two films, and PET-MAD relaxed them, and then, with every mass set to 25 u, melted the middle of the stack at 5000 K, held it at 3200 K for 4.5 ps, cooled it to 1400 K in 9 ps and then to 100 K, and relaxed it. r²SCAN at 500 eV (PAW, Γ point, dipole correction) then relaxed it for up to 12 steps, towards 0.12 eV/Å. Atoms tagged 0 stayed where the potentials put them, and those tagged 2 moved as one body. The undoped stacks' and crystalline oxides' values were calculated beforehand in the DFT code, with the same PAW files. A threshold shift is the vacuum step of a blank, which is the same stack with a layer of HfO₂, less this stack's.", "check_against_measurements": "This method missed its check: for six elements, differences between mean shifts were 0.32 V off, where 0.25 was allowed and predicting no change gives 0.44. That supports a large change's direction, and not its size. The other quantities are unchecked. Measured with Al alone, in other stacks: +40 mV for each 10¹⁴/cm² (Suarez-Segovia et al., IEEE Electron Device Letters), and +0.12 V for 0.56 nm of its oxide (Zheng et al., IEEE Transactions on Electron Devices, 2022).", "limits": "There is no silicon channel, gate metal or fixed charge, and the layer was put at the interface by hand. The potentials have no explicit long-range electrostatics. PET-MAD's energies favour large dipoles more than r²SCAN's do, so it probably exaggerates differences between layers. The slab's free faces can set its gap. The melt's height is fixed by an assumed volume for each oxide, which the added thickness mostly repeats.", "note": "This is one small glass. Its step scatters from glass to glass by 0.6 to 1.2 V, depending on the layer, so only the mean of many is a prediction. A state's shares are as the DFT code divides it among the atoms, and another division would give other shares.", "zero_of_the_shifts": "The blank only adds HfO₂ to HfO₂, which should shift nothing, yet its vacuum step lies 0.26 ± 0.05 V from that of the stack with no layer, for an unknown cause. So the zero of these shifts is unsure by about that much, and those from the blank were mostly more negative than the measured ones.", "threshold_shift_of_all_cells_V": {"mean": 0.017, "standard_error": 0.079, "cells": 126, "mean_from_the_stack_with_no_layer": 0.278}, "r2SCAN": {"vacuum_step_hafnia_less_silica_eV": -1.899, "slab_gap_eV": 4.006, "highest_filled_state_shares": {"Si": 0.01, "O": 0.96, "Hf": 0.02, "Al": 0.0, "Ta": 0.01}, "lowest_empty_state_shares": {"Si": 0.0, "O": 0.33, "Hf": 0.15, "Al": 0.0, "Ta": 0.52}, "threshold_shift_V": 0.047, "largest_force_left_eV_per_angstrom": 0.08, "dopants": {"Al": {"effective_coordination_number": 4.29, "oxygen_bond_angstrom": 1.796, "share_of_its_oxygens_on_Si": 0.11, "share_of_its_oxygens_on_Hf": 0.89}, "Ta": {"effective_coordination_number": 5.35, "oxygen_bond_angstrom": 1.965, "share_of_its_oxygens_on_Si": 0.23, "share_of_its_oxygens_on_Hf": 0.68}}, "Si_O_Si_bridges": 42, "oxygens_on_one_Si": 12, "O_O_bonds": 0}, "structure_from_the_learned_potentials": {"cell_angstrom": [10.5, 10.5, 29.0], "elements": "Si Si Si O O O O O Si O O O O O O O O O Si O Si O O O Si O O O O O Si O Si O O Si Si O Si Si Si O O O Si O O O Si O O Si O Si Si O O O O O O O O Si O O O Si Si O Si Si Hf O O Hf Hf O Hf O O O O O O Hf O Hf O Hf Hf O O Hf Hf O O O O Hf O O Hf O O O O Hf Hf Hf O Hf O O O O O Hf O O O O O Hf O Hf Hf O Hf O O O Hf O Hf O O O O O Hf O O O O O Al O Ta O O Ta Ta O Al O O Ta Ta O O O O O Ta O O O O O", "tags": "10100011001001011011010010101011010110001111011001101101000110010101100012212221222112122222121212221112112111221111212111212122111122222121112111111111111111111111111111", "positions_angstrom": [[4.803, 8.035, 11.189], [5.356, 6.507, 5.667], [5.541, 1.531, 9.032], [4.18, 5.397, 5.506], [1.628, 4.806, 5.434], [1.114, 8.47, 7.601], [2.792, 2.246, 12.2], [3.584, 5.2, 12.909], [8.049, 5.33, 5.878], [6.78, 2.412, 8.331], [7.571, 9.398, 15.931], [6.089, 2.103, 5.815], [2.906, 4.525, 7.73], [2.678, 0.392, 14.221], [0.042, 10.028, 5.802], [0.068, 3.914, 11.522], [5.288, 6.622, 11.905], [6.75, 5.894, 5.073], [2.85, 5.6, 8.974], [5.655, 9.227, 11.859], [1.043, 8.726, 6.008], [5.342, 7.999, 9.651], [2.514, 9.02, 5.449], [9.442, 9.755, 8.135], [0.465, 2.023, 9.185], [4.476, 9.098, 7.353], [4.408, 2.004, 10.124], [7.927, 3.803, 6.387], [3.086, 10.38, 11.222], [8.487, 1.21, 6.584], [0.287, 4.625, 10.072], [1.778, 1.45, 9.882], [0.017, 8.71, 8.758], [0.926, 9.293, 12.519], [3.513, 2.834, 5.793], [3.386, 9.611, 14.972], [9.614, 2.565, 11.676], [0.571, 7.324, 5.348], [4.574, 1.642, 6.166], [4.758, 7.742, 8.187], [2.945, 1.974, 13.784], [9.623, 1.935, 10.132], [6.348, 0.348, 9.847], [9.054, 0.304, 17.886], [0.358, 5.767, 5.787], [0.779, 3.565, 8.978], [0.933, 9.129, 10.028], [5.62, 6.753, 7.249], [9.351, 6.058, 8.313], [1.454, 5.754, 9.861], [9.281, 5.05, 9.569], [4.083, 9.208, 5.772], [3.932, 5.141, 10.101], [1.996, 9.173, 11.267], [9.804, 0.37, 7.006], [9.604, 7.447, 9.092], [4.896, 7.964, 5.048], [0.142, 5.61, 7.408], [4.504, 1.344, 7.771], [8.149, 10.168, 11.903], [9.743, 7.818, 16.534], [0.369, 1.413, 7.711], [4.37, 0.25, 5.348], [4.525, 5.122, 11.598], [9.456, 5.36, 5.052], [3.149, 7.988, 11.28], [3.315, 7.041, 8.353], [3.064, 1.445, 10.829], [6.582, 0.015, 11.452], [8.207, 6.273, 7.199], [3.06, 4.377, 6.107], [7.349, 2.369, 6.795], [6.438, 7.441, 18.55], [10.046, 5.223, 23.896], [6.549, 8.03, 23.952], [8.248, 10.273, 19.641], [1.299, 9.181, 23.521], [10.048, 10.473, 23.897], [8.296, 3.93, 23.525], [6.362, 7.496, 14.766], [1.298, 7.711, 22.13], [1.296, 5.187, 21.938], [3.046, 5.223, 23.892], [2.868, 3.8, 20.101], [9.081, 8.278, 13.752], [3.048, 1.348, 22.422], [8.439, 8.248, 19.015], [8.299, 9.18, 23.525], [6.544, 2.78, 23.952], [6.546, 1.344, 22.427], [1.297, 3.931, 23.52], [8.295, 2.46, 22.139], [1.464, 6.663, 18.131], [3.048, 6.597, 22.422], [8.792, 4.75, 19.94], [4.806, 10.436, 21.939], [4.586, 6.4, 18.379], [3.048, 8.033, 23.947], [4.803, 5.188, 21.94], [4.798, 3.931, 23.522], [1.602, 1.358, 18.332], [1.937, 2.969, 14.583], [1.282, 0.041, 19.771], [8.298, 7.71, 22.136], [7.271, 6.524, 17.035], [6.089, 1.289, 12.287], [8.296, 5.184, 21.942], [3.168, 7.87, 17.814], [8.0, 4.478, 16.737], [2.341, 4.23, 16.027], [4.8, 7.712, 22.134], [10.045, 1.345, 22.425], [2.974, 6.32, 20.363], [9.968, 0.731, 20.329], [8.716, 5.617, 15.144], [6.522, 6.108, 20.167], [8.296, 10.435, 21.942], [5.309, 1.868, 16.04], [6.547, 5.221, 23.899], [5.011, 3.315, 19.188], [9.376, 5.493, 18.087], [9.556, 0.22, 14.781], [1.296, 10.436, 21.938], [4.717, 6.263, 14.214], [10.05, 8.033, 23.948], [4.766, 10.429, 19.735], [4.801, 9.181, 23.523], [1.295, 2.46, 22.131], [1.347, 5.128, 19.727], [3.196, 9.202, 19.306], [6.655, 1.206, 20.042], [10.39, 3.774, 20.15], [6.549, 6.595, 22.426], [4.798, 2.462, 22.133], [10.046, 6.596, 22.424], [6.548, 10.471, 23.901], [3.049, 10.474, 23.891], [6.775, 1.116, 17.331], [3.045, 2.783, 23.946], [3.615, 2.924, 16.733], [4.61, 5.127, 19.912], [3.105, 1.157, 20.323], [10.048, 2.783, 23.95], [10.145, 6.438, 20.254], [6.316, 9.185, 19.703], [4.493, 2.388, 14.18], [6.441, 2.445, 18.582], [8.983, 2.717, 16.346], [6.45, 2.993, 13.179], [10.238, 1.339, 12.524], [4.84, 10.343, 15.418], [10.083, 7.421, 18.314], [8.315, 7.434, 15.25], [6.98, 1.836, 14.816], [5.899, 8.958, 15.738], [7.775, 3.558, 18.787], [5.158, 8.486, 17.278], [9.708, 10.035, 13.044], [3.049, 2.507, 18.642], [6.081, 4.629, 14.175], [3.91, 8.265, 14.225], [0.493, 8.944, 18.979], [6.224, 3.517, 16.853], [5.581, 3.915, 11.71], [8.428, 0.917, 16.219], [4.461, 1.114, 18.128], [1.749, 4.028, 17.921], [2.62, 9.064, 16.309], [8.204, 3.026, 12.373], [3.457, 5.802, 15.708]]}, "structure_after_r2SCAN": {"cell_angstrom": [10.5, 10.5, 29.0], "elements": "Si Si Si O O O O O Si O O O O O O O O O Si O Si O O O Si O O O O O Si O Si O O Si Si O Si Si Si O O O Si O O O Si O O Si O Si Si O O O O O O O O Si O O O Si Si O Si Si Hf O O Hf Hf O Hf O O O O O O Hf O Hf O Hf Hf O O Hf Hf O O O O Hf O O Hf O O O O Hf Hf Hf O Hf O O O O O Hf O O O O O Hf O Hf Hf O Hf O O O Hf O Hf O O O O O Hf O O O O O Al O Ta O O Ta Ta O Al O O Ta Ta O O O O O Ta O O O O O", "tags": "10100011001001011011010010101011010110001111011001101101000110010101100012212221222112122222121212221112112111221111212111212122111122222121112111111111111111111111111111", "positions_angstrom": [[4.915, 8.037, 11.163], [5.356, 6.507, 5.667], [5.57, 1.511, 9.01], [4.18, 5.397, 5.506], [1.628, 4.806, 5.434], [1.114, 8.47, 7.601], [2.953, 2.126, 12.233], [3.792, 5.177, 12.951], [8.049, 5.33, 5.878], [6.78, 2.412, 8.331], [8.071, 9.353, 15.964], [6.089, 2.103, 5.815], [2.906, 4.525, 7.73], [3.031, 0.325, 14.275], [0.042, 10.028, 5.802], [0.231, 3.914, 11.473], [5.419, 6.614, 11.842], [6.75, 5.894, 5.073], [2.888, 5.595, 8.976], [5.794, 9.221, 11.813], [1.043, 8.726, 6.008], [5.407, 7.99, 9.617], [2.514, 9.02, 5.449], [9.442, 9.755, 8.135], [0.523, 2.059, 9.152], [4.476, 9.098, 7.353], [4.486, 2.027, 10.115], [7.927, 3.803, 6.387], [3.208, 10.339, 11.021], [8.487, 1.21, 6.584], [0.344, 4.644, 10.026], [1.828, 1.536, 9.903], [0.017, 8.71, 8.758], [1.126, 9.313, 12.468], [3.513, 2.834, 5.793], [3.825, 9.539, 14.915], [9.758, 2.592, 11.61], [0.571, 7.324, 5.348], [4.574, 1.642, 6.166], [4.758, 7.742, 8.187], [3.238, 1.895, 13.798], [9.676, 1.974, 10.079], [6.386, 0.299, 9.764], [9.641, 0.408, 17.708], [0.358, 5.767, 5.787], [0.807, 3.598, 8.903], [0.963, 9.114, 10.016], [5.62, 6.753, 7.249], [9.351, 6.058, 8.313], [1.495, 5.779, 9.842], [9.318, 5.053, 9.574], [4.083, 9.208, 5.772], [3.964, 5.132, 10.112], [2.121, 9.144, 11.172], [9.804, 0.37, 7.006], [9.606, 7.448, 9.094], [4.896, 7.964, 5.048], [0.142, 5.61, 7.408], [4.504, 1.344, 7.771], [8.311, 10.128, 11.733], [10.278, 7.752, 16.276], [0.369, 1.413, 7.711], [4.37, 0.25, 5.348], [4.638, 5.112, 11.578], [9.456, 5.36, 5.052], [3.259, 7.959, 11.235], [3.315, 7.041, 8.353], [3.151, 1.435, 10.794], [6.729, -0.013, 11.353], [8.207, 6.273, 7.199], [3.06, 4.377, 6.107], [7.349, 2.369, 6.795], [7.107, 7.542, 18.533], [10.715, 5.257, 23.693], [7.218, 8.064, 23.748], [8.904, 10.344, 19.497], [1.969, 9.215, 23.317], [10.717, 10.507, 23.694], [8.966, 3.964, 23.322], [6.628, 7.544, 14.903], [1.967, 7.745, 21.927], [1.965, 5.221, 21.735], [3.716, 5.257, 23.688], [3.504, 3.853, 19.946], [9.245, 8.28, 13.581], [3.717, 1.381, 22.218], [9.142, 8.339, 18.825], [8.969, 9.214, 23.321], [7.214, 2.814, 23.749], [7.216, 1.378, 22.224], [1.966, 3.965, 23.316], [8.964, 2.494, 21.935], [2.031, 6.547, 17.922], [3.718, 6.631, 22.218], [9.39, 4.81, 19.731], [5.475, 10.47, 21.736], [5.269, 6.462, 18.205], [3.718, 8.067, 23.744], [5.472, 5.221, 21.737], [5.467, 3.965, 23.319], [2.233, 1.314, 18.162], [2.289, 2.902, 14.642], [1.983, -0.027, 19.566], [8.968, 7.744, 21.932], [7.852, 6.58, 17.011], [6.312, 1.287, 12.182], [8.966, 5.218, 21.738], [3.693, 7.803, 17.897], [8.492, 4.503, 16.563], [2.78, 4.261, 15.962], [5.469, 7.745, 21.93], [10.715, 1.379, 22.221], [3.608, 6.386, 20.105], [10.664, 0.678, 20.136], [8.988, 5.634, 14.936], [7.192, 6.121, 20.01], [8.966, 10.469, 21.739], [5.754, 1.862, 15.922], [7.216, 5.255, 23.696], [5.61, 3.313, 19.039], [9.99, 5.49, 17.868], [9.896, 0.161, 14.629], [1.965, 10.47, 21.734], [5.02, 6.326, 14.151], [10.72, 8.066, 23.744], [5.441, 10.372, 19.448], [5.47, 9.215, 23.319], [1.965, 2.494, 21.927], [1.933, 5.114, 19.564], [3.796, 9.192, 19.358], [7.293, 1.247, 19.83], [10.958, 3.809, 20.022], [7.218, 6.628, 22.222], [5.467, 2.496, 21.929], [10.716, 6.63, 22.22], [7.217, 10.505, 23.697], [3.718, 10.508, 23.687], [7.288, 1.106, 17.179], [3.715, 2.817, 23.742], [4.168, 3.05, 16.627], [5.243, 5.14, 19.71], [3.802, 1.176, 20.117], [10.717, 2.816, 23.746], [10.775, 6.482, 20.04], [7.059, 9.212, 19.778], [4.804, 2.317, 14.112], [7.036, 2.479, 18.404], [9.479, 2.77, 16.135], [6.647, 3.01, 13.063], [10.377, 1.354, 12.43], [5.296, 10.275, 15.303], [10.694, 7.421, 18.052], [8.667, 7.464, 15.161], [7.365, 1.838, 14.665], [6.378, 9.038, 15.896], [8.346, 3.606, 18.63], [5.744, 8.812, 17.562], [9.89, 10.025, 12.872], [3.638, 2.515, 18.503], [6.336, 4.632, 14.076], [4.147, 8.236, 14.022], [1.285, 8.9, 18.595], [6.767, 3.501, 16.722], [5.718, 3.916, 11.625], [8.92, 0.976, 16.08], [5.006, 1.128, 17.898], [2.239, 3.938, 17.835], [3.259, 8.945, 16.336], [8.377, 3.106, 12.28], [3.886, 5.858, 15.708]]}, "run_times": ["melt and quench of 2 cells with the learned potential PET-MAD, 64 runs (170 atoms): 2,696 to 5,265 s each on 4 vCPUs (AMD EPYC, Intel Xeon).", "r²SCAN relaxation, 128 runs (170 atoms): 122 to 1,030 s each on 16 vCPUs (AMD EPYC, Intel Xeon).", "HSE06 single point, 4 runs (170 atoms): 577 to 1,175 s each on 16 vCPUs (Intel Xeon)."]}